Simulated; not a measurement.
{"formula": "Sr3RhTi2O9", "space_group": "P4/mmm", "property": "optical response and colour of a metal", "method": {"name": "r²SCAN", "program": "dft", "known_error": "In our tests on 21 metals, its reflectance near 633 nm missed the measured one by 4 percentage points in the median, but by 19 to 28 in copper, TiN and AuAl₂, and in an earlier test by 38 in VN."}, "notes": ["The spectrum is that of independent particles, without local fields or spin–orbit coupling. The free electrons' damping isn't calculated, but taken as 0.1 eV. The transitions between bands are smeared by 0.1 eV, and their lifetimes, which would smooth peaks and dips, are left out.", "A reflectance is a flat surface's at normal incidence, and the colour is that of its mirror reflection in daylight. They and ε are means over polarisations. The film is free-standing and has that mean ε, and the sunlight is AM1.5G. The sphere is far smaller than the wavelength, and a value for a range is a mean over photon energy.", "These are the figures of the magnetic order that is given, and can change much with that order. The plasma energy and colour can be far off if the moments are false.", "The lowest plasmon is taken as the first energy at which ε₁ rises through zero with an ε₂ under 2, or under 5 if that zero is sharp. The strongest peak of energy loss can lie far higher.", "The remaining notes are on the crystal's structure and ground state.", "Without a U, r²SCAN can turn an insulating oxide or halide with moments into a metal.", "r²SCAN can give a metal moments that are too large, or that the real one lacks, and can choose the wrong order."], "caution": "The crystal's structure or ground state is in some doubt; see the notes after the results.", "structure": {"cell": {"a": 3.913, "c": 11.739}, "sites": [["Sr", "1a", 0, 0, 0], ["Sr", "2g", 0, 0, 0.3315], ["Rh", "1d", 0.5, 0.5, 0.5], ["Ti", "2h", 0.5, 0.5, 0.166], ["O", "1c", 0.5, 0.5, 0], ["O", "2e", 0, 0.5, 0.5], ["O", "2h", 0.5, 0.5, 0.3307], ["O", "4i", 0, 0.5, 0.1653]], "relaxed_in": "r²SCAN", "starting_structure": "a calculated one, made by putting other elements into a structure from the Materials Project or the Crystallography Open Database and relaxing it with the learned potential PET-OMat"}, "values": {"unscreened_plasma_energy_of_free_electrons_eV": 2.08, "least_unscreened_plasma_energy_over_polarisations_eV": 0.03, "polarisation_of_plasmon_and_onset": "across c", "lowest_plasmon_eV": 0.98, "interband_onset_eV": null, "width_of_clear_window_above_plasmon_eV": 0.48, "reflectance_percent": {"450 nm": 22, "550 nm": 17, "633 nm": 19, "650 nm": 20}, "permittivity_at_633_nm": {"ε1": 5.4, "ε2": 2.4}, "interband_ε2": {"0.5 eV": 0.14, "0.75 eV": 0.04, "1 eV": 0.1, "1.25 eV": 1.0, "1.5 eV": 1.2, "2 eV": 2.1, "3 eV": 4.2, "5 eV": 7.0}, "colour_CIELAB": {"L*": 49, "a*": 4, "b*": -9, "C*": 10}, "sunlight_absorbed_by_an_opaque_piece_percent": 77, "daylight_through_a_10_nm_film_percent": 80, "width_of_hyperbolic_range_eV": 0.62, "absorption_of_a_small_sphere_in_water_um2_per_um3": {"400 to 700 nm": 5.0, "700 to 1350 nm": 3.1}, "mean_interband_ε2_from_800_to_2500_nm": 0.48}, "ground_state": {"method": "r²SCAN", "program": "dft", "energy_above_hull_meV_per_atom": 20, "magnetic_order": "ferromagnetic", "kind_of_order_is_decided_in_this_method": false}, "notes_on_the_results": {"notes": ["The free electrons' plasma energy is 2.08 eV (2.5 across c and 0.0 along c). The plasmon is given for light polarised across c, where the crystal conducts best. With the transitions between bands, the lowest plasmon lies at 0.98 eV, where that polarisation's ε₁ rises through zero and ε₂, with the free electrons' part, is 0.80. By axis, the lowest plasmons are: 0.98 eV across c and none under 8 eV along c.", "Up to 8 eV, the mean ε₂ of the transitions between bands has local peaks of 2.4 at 1.9 eV and 7.5 at 4.9 eV. For light polarised across c, the ε₂ of the transitions between bands is already over 1 at 0.3 eV, the lowest energy that is looked at, so no onset is given. But it falls under 1 higher up. Counting only energies below 5 eV, it stays there longest from 0.32 eV, and that stretch ends at 1.46 eV. It stays under 1 from the plasmon up to 1.46 eV, which is a clear window of 0.48 eV.", "At 633 nm, depending on the polarisation, it reflects 17% across c and 23% along c, a contrast of 6 points.", "Between 0.5 and 5 eV, a small sphere of it in water absorbs with its most prominent peak at 0.81 eV, where its cross-section for each volume is 45 μm² per μm³ and ε is −3.4 + 1.3i for the polarisation that absorbs most. The sphere's plasmon needs ε₁ near −3.5 and a small ε₂.", "From 0.3 eV, the lowest energy that is looked at, to 0.92 eV the crystal is hyperbolic: ε₁ is negative for one polarisation and positive for another, and in both larger in size than ε₂. The loss matters least at 0.58 eV, where ε is −13 + 3.4i across c and 7.1 + 0.00i along c. Its upper end is set by the negative ε₁, and just beyond it ε is −0.85 + 0.90i across c.", "The remaining notes are on the crystal's structure and ground state.", "Another structure of this formula, one from Alexandria in space group P-3m1, lies 20 meV per atom below the crystal.", "The magnetic order is undecided, since the lowest states are too close to rank with confidence.", "The ground state leaves out spin–orbit coupling, which is strong on Rh, and can change or remove the moments, and with them the order and any gap."]}, "run_times": {"this_property": ["r²SCAN single point with independent-particle optics (15 atoms, 648 k-points, 324-point k-mesh for the optics, 152 bands, k·p interpolation between the k-points, spin-polarised): 53 s on 16 vCPUs (AMD EPYC)."]}}